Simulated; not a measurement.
{"formula": "SrCaMgAs2", "space_group": "Cmc2_1", "property": "lattice thermal conductivity", "of": {"temperature_K": 600}, "method": {"name": "the phonons' Boltzmann equation with three-phonon, four-phonon and isotope scattering, and wave-like tunnelling between branches, on forces from r²SCAN+rVV10", "program": "The DFT code, phono3py 4.13 and FourPhonon 1.3, with our own scripts for the force constants", "known_error": "In our test of r²SCAN near 300 K on 44 crystals that are bonded in three dimensions, it lay typically 13% above single crystals' measured values and 50% above polycrystals', and one in ten was off by a factor of 2."}, "notes": ["Sr and Mg are ordered here on sites with like surroundings, over which a real sample may mix them at random. The conductivity is the ordered model's. Scattering by disorder is left out, so the disordered alloy's may be several times lower, above all where it mixes unlike masses.", "The conductivity is a mean over directions, for the perfect lattice as it is at 0 K, whether or not that survives to this temperature.", "The force constants were fitted to the forces in 142 randomly displaced supercells, with Born charges found by perturbation theory with r²SCAN.", "The strongest bonds set the cubic forces' share, which says little of a loosely held atom.", "The carriers' medians are weighted by the heat that each mode carries, and that of the free path needn't be the product of the other two. These medians follow whichever modes still carry the heat, so more scattering can raise them.", "Branches are counted from the lowest at each wavevector.", "The phonons' mesh has 810 wavevectors, and a listed mode's share of the heat is that of all its equivalent wavevectors together. The modes nearest Γ also stand for the longer waves that the mesh misses, so their shares, and those of the lowest frequencies, depend on the mesh.", "Tunnelling between branches is in the conductivity, and is left out of the shares of the heat and of the medians.", "An element's sites are numbered in the order in which the structure lists them.", "Wavevectors q are in the reciprocal axes of the conventional cell. After ≡ comes the shortest equivalent one.", "The remaining notes are on the crystal's structure and ground state.", "The gap in r²SCAN+rVV10 is typically 20 to 30% too narrow, by our tests."], "values": {"conductivity_W_per_m_K": 1.4, "conductivity_by_axis_W_per_m_K": {"a": 1.8, "b": 1.2, "c": 1.3}, "isotopically_pure_conductivity_W_per_m_K": 1.4, "conductivity_in_100_nm_grains_W_per_m_K": 1.2, "conductivity_by_axis_within_one_100_nm_grain_W_per_m_K": {"a": 1.5, "b": 0.96, "c": 1.1}, "frequency_below_which_heat_is_carried_in_100_nm_grains_cm-1": {"50%": 58, "90%": 132}, "percent_of_heat_by_the_lowest_three_branches_in_100_nm_grains": 64, "lattice_thermal_diffusivity_mm2_per_s": 0.91, "isochoric_heat_capacity_MJ_per_m3_K": 1.55, "heat_carriers": {"median_free_path_nm": 12, "median_speed_km_per_s": 2.4, "median_lifetime_ps": 4.3, "percent_of_heat_capacity_that_carries_half_the_heat": 1.0}, "frequency_below_which_heat_is_carried_cm-1": {"50%": 49, "90%": 125}, "percent_of_heat_by_frequency_cm-1": {"0 to 20": 11, "20 to 40": 28, "40 to 60": 20, "60 to 80": 14, "80 to 100": 10, "100 to 120": 6, "120 to 140": 4, "140 to 160": 2, "over 160": 5}, "percent_of_heat_by_branch": {"1": 22, "2": 21, "3": 27, "4": 5, "5": 4, "6": 3, "7 to 30": 18}, "modes_that_carry_the_most_heat": [{"branch": 3, "at": "q = (1/15, 0, 0)", "equivalent_wavevectors": 2, "frequency_cm-1": 27, "speed_km_per_s": 5.2, "lifetime_ps": 22, "percent_of_heat": 3.0}, {"branch": 3, "at": "q = (1/15, 0, 1/9)", "equivalent_wavevectors": 4, "frequency_cm-1": 36, "speed_km_per_s": 4.8, "lifetime_ps": 10, "percent_of_heat": 2.3}, {"branch": 2, "at": "q = (1/15, 1/3, 1/9)", "equivalent_wavevectors": 8, "frequency_cm-1": 28, "speed_km_per_s": 2.9, "lifetime_ps": 15, "percent_of_heat": 2.2}, {"branch": 1, "at": "q = (1/15, 0, 1/9)", "equivalent_wavevectors": 4, "frequency_cm-1": 17, "speed_km_per_s": 2.3, "lifetime_ps": 46, "percent_of_heat": 2.2}, {"branch": 3, "at": "q = (0, 1/3, 1/9)", "equivalent_wavevectors": 4, "frequency_cm-1": 39, "speed_km_per_s": 4.5, "lifetime_ps": 9.9, "percent_of_heat": 2.1}, {"branch": 3, "at": "q = (1/15, 1/3, 1/9)", "equivalent_wavevectors": 8, "frequency_cm-1": 49, "speed_km_per_s": 4.8, "lifetime_ps": 4.9, "percent_of_heat": 2.1}, {"branch": 3, "at": "q = (0, 0, 1/9)", "equivalent_wavevectors": 2, "frequency_cm-1": 19, "speed_km_per_s": 3.4, "lifetime_ps": 32, "percent_of_heat": 1.9}, {"branch": 3, "at": "q = (0, 1/3, 0)", "equivalent_wavevectors": 2, "frequency_cm-1": 31, "speed_km_per_s": 4.6, "lifetime_ps": 12, "percent_of_heat": 1.8}], "heat_capacity_weighted_anharmonic_linewidth_percent_of_frequency": 3.3, "cubic_forces_at_classical_thermal_displacements_percent_of_harmonic": 24, "four_phonon_percent_of_heat_carrying_phonons_scattering": 14, "tunnelling_percent_of_conductivity": 13}, "structure": {"cell": {"a": 4.376, "b": 16.999, "c": 7.066}, "sites": [["Sr", "4a", 0, 0.1994, 0], ["Ca", "4a", 0, 0.0282, 0.309], ["Mg", "4a", 0, 0.404, 0.1455], ["As", "4a", 0, 0.1695, 0.5476], ["As", "4a", 0, 0.4419, 0.519]], "relaxed_in": "r²SCAN+rVV10", "starting_structure": "a calculated one, made by putting other elements into a structure from the Materials Project or the Crystallography Open Database and relaxing it with the learned potential PET-OMat"}, "ground_state": {"method": "r²SCAN+rVV10", "program": "dft", "energy_above_hull_meV_per_atom": 0, "magnetic_order": "none"}, "notes_on_the_results": {"notes": ["The conductivity would be 17% higher without four-phonon scattering, and 1% lower in the relaxation-time approximation.", "Our own correction for the longest sound waves, which phono3py's mesh samples poorly, gives 11% of the conductivity.", "The grains' walls are taken to scatter every phonon. The conductivity in grains includes 0.19 W/(m K) of tunnelling, which was calculated again with the walls' scattering added to the modes' widths. The values by axis within one grain include tunnelling.", "Tunnelling isn't calculated again for the mean values without four-phonon scattering and with one isotope of each element, but is held at 0.19 W/(m K).", "By the fitted force constants, the lowest optical mode at Γ is 77 cm⁻¹, with 68% of its kinetic energy on Sr and 24% on As (13% on As1 and 11% on As2); and the lowest mode of the waves that double the cell, at q = (1, 0, 1/2) ≡ (0, 1, 1/2), is 39 cm⁻¹, with 51% of its kinetic energy on Sr and 37% on As (28% on As1). Under 40 cm⁻¹ the fit can be off by tens of cm⁻¹, and can hide a weak instability. A mode can be low because its atoms are heavy, so these shares needn't show which atom is held most loosely.", "A separate calculation of its harmonic spectrum, by frozen waves, found no imaginary mode at its own wavevectors."]}, "run_times": {"this_property": ["Drawing of randomly displaced supercells: 1 s on 4 vCPUs (AMD EPYC).", "r²SCAN+rVV10 single point, 144 runs: from 6 s (30 atoms, 2×2×2 k-mesh) to 35 s (50 atoms, 24 k-points) on 16 vCPUs (AMD EPYC), summing to 29 min.", "r²SCAN+rVV10 single point, 2 runs (40 atoms, 4 k-points): 25 to 26 s each on 4 vCPUs (AMD EPYC).", "r²SCAN DFPT permittivity and Born charges with their ground state (10 atoms, 60 k-points, 300-point k-mesh for the density and further k-points of its own for the field's response): 70 s on 16 vCPUs (AMD EPYC).", "phono3py and FourPhonon, phonon Boltzmann transport with three-phonon scattering and randomly sampled four-phonon processes, after a fit of force constants to given forces (10 atoms, 810 three-phonon q-points): 3.0 min on 16 vCPUs (AMD EPYC).", "Together these used 8.9 vCPU-hours."]}}